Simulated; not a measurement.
{"formula": "MgCo2S4", "space_group": "Fd-3m", "property": "infrared spectrum", "method": {"name": "r²SCAN, from the harmonic vibrations at Γ and the Born charges", "program": "dft", "known_error": "In our tests of r²SCAN on 200 measured infrared and Raman lines of 41 crystals, half of the frequencies were within 1.6% and nine in ten within 7%, soft ones worst, but no intensity was compared with a measurement."}, "notes": ["By symmetry, the optical modes are A1g + Eg + 3T2g, seen in Raman spectra alone; 4T1u, seen in infrared spectra alone; and 2A2u + 2Eu + T1g + 2T2u, seen in neither.", "Only a few kinds of bond are examined in naming a mode's motion, so it may also stretch others.", "The lines are at their harmonic, transverse frequencies. Stability away from Γ wasn't calculated. Intensities are areas, averaged over directions and for a mole of the formula as it's written. A relative one has the largest as 100, and is null where symmetry forbids the line. Only the main shares of the kinetic energy are given.", "The remaining notes are on the crystal's structure and ground state.", "The gap in r²SCAN is typically 20 to 30% too narrow, by our tests."], "caution": "Some of these results are doubtful; see the notes after them.", "structure": {"origin_choice": 2, "cell": {"a": 9.758}, "sites": [["Mg", "8a", 0.125, 0.125, 0.125], ["Co", "16d", 0.5, 0.5, 0.5], ["S", "32e", 0.2674, 0.2674, 0.2674]], "relaxed_in": "r²SCAN", "starting_structure": "a calculated one from the Materials Project"}, "values": {"infrared_active_lines": 4, "strongest_line_cm-1": 409, "its_intensity_km_per_mol": 296, "total_intensity_km_per_mol": 843, "highest_polar_longitudinal_frequency_cm-1": 415, "lines": [{"frequency_cm-1": 150, "symmetry": "T2u", "relative_intensity": null, "raman_active": false, "kinetic_energy": "Co 52%, S 48%"}, {"frequency_cm-1": 189, "symmetry": "T1u", "relative_intensity": 33, "raman_active": false, "kinetic_energy": "Mg 35%, S 33%, Co 31%"}, {"frequency_cm-1": 190, "symmetry": "T2g", "relative_intensity": null, "raman_active": true, "kinetic_energy": "Mg 55%, S 45%"}, {"frequency_cm-1": 242, "symmetry": "T1g", "relative_intensity": null, "raman_active": false, "kinetic_energy": "S 100%", "motion": "stretches Co–S"}, {"frequency_cm-1": 258, "symmetry": "Eu", "relative_intensity": null, "raman_active": false, "kinetic_energy": "Co 66%, S 34%"}, {"frequency_cm-1": 272, "symmetry": "Eg", "relative_intensity": null, "raman_active": true, "kinetic_energy": "S 100%", "motion": "stretches Co–S"}, {"frequency_cm-1": 300, "symmetry": "T1u", "relative_intensity": 71, "raman_active": false, "kinetic_energy": "Co 68%, Mg 31%"}, {"frequency_cm-1": 304, "symmetry": "A2u", "relative_intensity": null, "raman_active": false, "kinetic_energy": "Co 92%", "motion": "stretches Co–S"}, {"frequency_cm-1": 321, "symmetry": "T2g", "relative_intensity": null, "raman_active": true, "kinetic_energy": "S 93%"}, {"frequency_cm-1": 322, "symmetry": "Eu", "relative_intensity": null, "raman_active": false, "kinetic_energy": "S 66%, Co 34%", "motion": "stretches Co–S"}, {"frequency_cm-1": 335, "symmetry": "T2u", "relative_intensity": null, "raman_active": false, "kinetic_energy": "S 52%, Co 48%", "motion": "stretches Co–S"}, {"frequency_cm-1": 345, "symmetry": "T1u", "relative_intensity": 81, "raman_active": false, "kinetic_energy": "S 55%, Co 44%", "motion": "stretches Co–S"}, {"frequency_cm-1": 386, "symmetry": "A2u", "relative_intensity": null, "raman_active": false, "kinetic_energy": "S 92%"}, {"frequency_cm-1": 409, "symmetry": "T1u", "relative_intensity": 100, "raman_active": false, "kinetic_energy": "S 63%, Mg 24%", "motion": "stretches Mg–S and Co–S"}, {"frequency_cm-1": 414, "symmetry": "T2g", "relative_intensity": null, "raman_active": true, "kinetic_energy": "S 62%, Mg 38%", "motion": "stretches Mg–S"}, {"frequency_cm-1": 418, "symmetry": "A1g", "relative_intensity": null, "raman_active": true, "kinetic_energy": "S 100%"}]}, "ground_state": {"method": "r²SCAN", "program": "dft", "energy_above_hull_meV_per_atom": 71, "magnetic_order": "none"}, "notes_on_the_results": {"notes": ["The second strongest line, at 345 cm⁻¹, is 81% as strong as the strongest, so a small error could make them change places.", "The Born charges, as means over directions and each element's atoms, are 1.91 for Mg, 0.71 for Co and −0.83 for S. A line's dipole needn't follow from the mean Born charges, since their principal values run from 0.06 to 2.01 for Co. A flat surface's strongest phonon polariton, at which the permittivity is −1, lies at 414 cm⁻¹."]}, "run_times": {"this_property": ["r²SCAN DFPT Γ-point phonons, permittivity and Born charges with their ground state (14 atoms, 5×5×5 k-mesh, further k-points of its own for the field's response): 49 s on 16 vCPUs (Intel Xeon)."]}}